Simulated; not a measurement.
{"formula": "TbPO4", "space_group": "I4_1/amd", "property": "point defect", "of": {"defect": "S on O's site"}, "method": {"name": "DD-RSH-CAM supercell at one k-point, with the atoms held where r²SCAN left them after a search in PBEsol, and corrected for its size", "program": "VASP 6.6.1, with our DFT code for the band gap and the permittivities, and pydefect 0.10.1 for the correction"}, "notes": ["Charges from +4 to −2 were calculated, in a supercell of 72 atoms whose images lie 9.8 Å apart. There, at one mean-value k-point, away from Γ, VASP relaxed 29 defect structures with PBEsol, and then, with r²SCAN, the best at each charge that the defect held. A relaxation stops, often at its first step in the second functional, once it is predicted to gain under 4 meV more in the first or 8 meV in the second, and that gain is counted. One that runs out of steps may have up to 50 meV left. The size correction (after Kumagai and Oba) uses a static permittivity of 8.1 to 9.1 by axis.", "VASP then ran DD-RSH-CAM on seven of the defect's structures and on the perfect cell, with the atoms held. Those are the states that were stable in r²SCAN or might become so, and the hybrid hasn't tested any other charge. The valence-band top is the perfect cell's highest level, moved by r²SCAN's step from its k-point to the true top, and the gap of 10.0 eV is DD-RSH-CAM's by our DFT code. The 4f electrons of Tb are held in the core, so any band edge, level or trapping that they would bring is left out. DD-RSH-CAM's share of exact exchange falls from 100% at short range to 32% at long range, which is the inverse of the crystal's electronic permittivity, and is half way between at 0.3 Å.", "A real Tb ion may take a hole itself, and turn tetravalent, so a state or level that has holes on other atoms may not be real.", "No charge more positive than +4 was calculated, though it may reach one, so a level may be missing. An electron that might trap itself beside it wasn't sought. Only the nearest neighbours are listed, so longer bonds may be left out.", "The remaining notes are on the crystal's structure and ground state.", "Tb is calculated as trivalent, with its 4f electrons held in the core, so their moment and levels are left out. Its PAW file is pslibrary's, regenerated with an added f projector that was set by agreement with VASP.", "Tb's filled 4f level can really lie above the anions' bands, and narrow the gap greatly.", "The gap in r²SCAN is usually too narrow, unless a real 4f level lies inside it."], "caution": "Some of these results are doubtful; see the notes after them.", "structure": {"origin_choice": 2, "cell": {"a": 6.925, "c": 6.044}, "sites": [["Tb", "4a", 0, 0.75, 0.125], ["P", "4b", 0, 0.25, 0.375], ["O", "16h", 0, 0.0757, 0.2164]], "relaxed_in": "r²SCAN", "starting_structure": "a measured one from the Crystallography Open Database"}, "values": {"host_band_gap_eV": 10.0, "stable_charges": [4, 2, 0, -2], "further_charges_may_be_stable": true, "transition_levels": [{"charges": "+4/+2", "above_valence_band_eV": 1.3, "below_conduction_band_eV": 8.69}, {"charges": "+2/0", "above_valence_band_eV": 2.92, "below_conduction_band_eV": 7.07}, {"charges": "0/-2", "above_valence_band_eV": 7.77, "below_conduction_band_eV": 2.23}]}, "ground_state": {"method": "r²SCAN", "program": "our DFT code", "energy_above_hull_meV_per_atom": 0, "magnetic_order_without_4f_moments": "none"}, "notes_on_the_results": {"notes": ["As the Fermi level rises through the gap, the defect's charge goes from +4 to +2, then 0, then −2. (+4/+2) lies 1.30 eV above the valence-band top and 8.69 eV below the conduction-band bottom. It takes more than one electron at once (negative U), and there the charge +3 lies 0.61 eV higher. (+2/0) lies 2.92 eV above the valence-band top and 7.07 eV below the conduction-band bottom. It takes more than one electron at once (negative U), and there the charge +1 lies 0.27 eV higher. (0/−2) lies 7.77 eV above the valence-band top and 2.23 eV below the conduction-band bottom. It takes more than one electron at once (negative U), and there the charge −1 lies 0.98 eV higher.", "Counting from the valence-band top, the study from r²SCAN's energies, in HSE06's gap of 7.9 eV, has (+2/0) at 1.54 eV; (0/−2) at 6.23 eV. That puts (+2/0) 6.35 eV and (0/−2) 1.66 eV below HSE06's conduction-band bottom.", "At a charge of 0, it has 1 P at 1.96 Å and 2 Tb at 2.53 to 2.63 Å, where O had 1 P at 1.54 Å and 2 Tb at 2.32 to 2.39 Å, and lies 0.4 Å off the site. At a charge of −2, it has 2 Tb at 2.45 to 2.54 Å, 4 O at 2.80 to 2.98 Å and 1 P at 2.84 Å, where O had 1 P at 1.54 Å, 2 Tb at 2.32 to 2.39 Å and 4 O at 2.41 to 2.97 Å, and lies 0.3 Å off the site, and one P atom has moved 1.3 Å away from the defect's site. At a charge of +2, it has 1 O at 1.70 Å, where O had 1 P at 1.54 Å and 1 Tb at 2.32 Å (of which 1 Tb is now 2.78 Å away and 1 P is now 2.12 Å away), and lies 1.1 Å off the site. At a charge of +4, it has 2 O at 1.62 Å, where O had 1 P at 1.54 Å and 1 Tb at 2.32 Å (of which 1 Tb is now 2.77 Å away and 1 P is now 2.31 Å away), and lies 1.3 Å off the site.", "At a charge of +4, DD-RSH-CAM leaves a force of 1.5 eV/Å, net of any in the perfect cell, on an atom, so that state might gain up to some tenths of an eV by relaxing.", "In the study in r²SCAN, the last hole at a charge of +4 is bound hardly more deeply, if at all, than one that traps itself in the perfect crystal, which gains 0.53 eV with its self-interaction avoided. So it may belong or pass to the host, and that charge may not be stable. In our tests on nine oxides of Zn, Cd or main-group metals, DD-RSH-CAM's gap was always wider than the measured one, by 0.7 eV on average. So this gap may be too wide, and levels may lie nearer one edge or both than is given.", "The remaining notes are on the crystal's structure and ground state.", "Only estimates put some other structures of this formula higher, so one may still be lower. They rest partly on a stored DFT result in VASP's r²SCAN, shifted by a fit to the scale of our DFT code's r²SCAN, and partly on a structure that a learned potential relaxed, and DFT didn't."], "on_the_method": {"known_error": "This sort of defect wasn't checked systematically, but donors' levels deeper than 0.1 eV were 0.4 eV from measured ones on average, and anion vacancies' 0.2 eV."}}, "run_times": {"this_property": ["Our DFT code, r²SCAN DFPT permittivity and Born charges with their ground state (12 atoms, 4×4×4 k-mesh): 31 s on 4 vCPUs (AMD EPYC 9R05).", "Our DFT code, RPA@r²SCAN dielectric matrix at one q-point with its ground state (12 atoms, 4 k-points, 1,301 empty bands, 150 eV screening cutoff): 25 s on 16 vCPUs (Intel Xeon).", "Our DFT code, DD-RSH-CAM single point (12 atoms, 32 k-points): 13 s on 16 vCPUs (Intel Xeon).", "Our DFT code, DD-RSH-CAM's screened stand-in single point with band energies (12 atoms, 32 k-points, bands at 2 k-points): 25 s on 16 vCPUs (Intel Xeon).", "Our DFT code, r²SCAN single point (12 atoms, 4×4×4 k-mesh): 8 s on 4 vCPUs (Intel Xeon).", "Our DFT code, HSE06 single point with band energies (12 atoms, 32 k-points, bands at 2 k-points): 18 s on 16 vCPUs (Intel Xeon).", "Our DFT code, r²SCAN single point with band energies (12 atoms, 5×5×5 k-mesh, bands at 4 k-points): 9 s on 4 vCPUs (Intel Xeon).", "Our DFT code, r²SCAN DFPT Γ-point phonons, permittivity and Born charges with their ground state (12 atoms, 4×4×4 k-mesh): 43 s on 16 vCPUs (AMD EPYC).", "pydefect, finite-size charge corrections, 36 runs: 2 to 4 s each on 4 vCPUs, summing to 86 s.", "Its runs, timed or not, include those on the perfect crystal, and the semilocal search for the defect's structures."]}}